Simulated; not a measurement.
{"formula": "C9H9NO2", "space_group": "P-1", "property": "Bader charges", "method": {"name": "r²SCAN+rVV10, with Bader's analysis of the density", "program": "our DFT code", "known_error": "In our tests on over 100 crystals, our DFT code's and VASP's mean charges of an element differed by 0.01 e in the median, and by about 0.3 e at most, in perchlorates, where our DFT code's match a calculation with all the electrons."}, "notes": ["Sites are numbered by element in the order of the structure's list, and are given only where an element's atoms differ by 0.05 e or more.", "A Bader charge is not an oxidation state: in a salt it's usually smaller, and in an alloy it also counts how the atoms share the space.", "Our own script averages the atoms' charges, and gives any maximum of the density on a bond between two like atoms of a non-metal or metalloid to those atoms.", "The remaining notes are on the crystal's structure and ground state.", "In a crystal of molecules, the gap in r²SCAN+rVV10 was typically 35 to 45% narrower than by G₀W₀ in our tests."], "values": {"mean_charges_e": {"C": 0.26, "H": 0.17, "O": -1.23, "N": -1.35}, "charges_of_unlike_sites_e": {"C1": -0.01, "C2": -0.03, "C3": -0.04, "C4": -0.01, "C5": -0.03, "C6": -0.02, "C7": -0.08, "C8": 1.01, "C9": 1.53, "H1": 0.09, "H2": 0.06, "H3": 0.08, "H4": 0.05, "H5": 0.08, "H6": 0.08, "H7": 0.05, "H8": 0.51, "H9": 0.48}, "mean_basin_volumes_Å3": {"C": 9.4, "H": 5.2, "O": 17.5, "N": 15.6}}, "structure": {"cell": {"a": 7.114, "b": 7.891, "c": 8.151, "alpha": 61.98, "beta": 81.83, "gamma": 65.18}, "sites": [["C", "2i", 0.0221, 0.3952, 0.273], ["C", "2i", 0.066, 0.792, 0.3582], ["C", "2i", 0.1142, 0.0991, 0.5787], ["C", "2i", 0.1569, 0.196, 0.3927], ["C", "2i", 0.1591, 0.4964, 0.6642], ["C", "2i", 0.2018, 0.5913, 0.4782], ["C", "2i", 0.236, 0.797, 0.9088], ["C", "2i", 0.2615, 0.8826, 0.7033], ["C", "2i", 0.2994, 0.284, 0.8035], ["H", "2i", 0.0564, 0.4689, 0.1293], ["H", "2i", 0.1028, 0.8644, 0.215], ["H", "2i", 0.0813, 0.7967, 0.9401], ["H", "2i", 0.252, 0.8983, 0.9577], ["H", "2i", 0.2984, 0.1153, 0.3436], ["H", "2i", 0.3399, 0.512, 0.4236], ["H", "2i", 0.3533, 0.6382, 0.9823], ["H", "2i", 0.4337, 0.9709, 0.1549], ["H", "2i", 0.4996, 0.2159, 0.6103], ["O", "2i", 0.2586, 0.2159, 0.9703], ["O", "2i", 0.4015, 0.7793, 0.6392], ["N", "2i", 0.4679, 0.1715, 0.7459]], "relaxed_in": "r²SCAN+rVV10", "starting_structure": "a measured one from the Crystallography Open Database"}, "ground_state": {"method": "r²SCAN+rVV10", "program": "our DFT code", "energy_above_hull_meV_per_atom": 154, "magnetic_order": "none"}, "notes_on_the_results": {"notes": ["The remaining notes are on the crystal's structure and ground state.", "Its volume ends 5% smaller than in the measured structure from which it began. The calculation leaves out thermal and zero-point expansion."]}, "run_times": {"this_property": ["Our DFT code, r²SCAN+rVV10 single point with Bader charges (42 atoms, 120 k-points): 24 s on 16 vCPUs (AMD EPYC)."]}}